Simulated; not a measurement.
{"formula": "Er3BeCrS7", "space_group": "P6_3", "property": "altermagnetism and spin splitting", "method": {"name": "r²SCAN", "program": "our DFT code", "known_error": "Its classing of a given order agreed with a second analysis for all 137 antiferromagnets in our tests, and r²SCAN overstated the largest splitting by 40% in the one metal that we set against photoemission (Yang et al., arXiv:2405.12575)."}, "notes": ["These values belong to the calculated collinear order, which may well not be the real one, and another order would have others.", "A mean splitting is over a k-mesh with points where symmetry allows no splitting, which in our tests made it typically 5% too low, and can hide most of a small one.", "The class leaves out the moments of the 4f electrons that are held in the core, and so holds only while those have no order of their own.", "The remaining notes are on the crystal's structure and ground state.", "Er is calculated as trivalent, with its 4f electrons held in the core, so their moment and levels are left out. Its PAW file is pslibrary's, regenerated with an added f projector that was set by agreement with VASP.", "r²SCAN can choose the wrong magnetic order, or give one to a crystal that really has none."], "caution": "Some of these results are doubtful; see the notes after them.", "structure": {"cell": {"a": 9.484, "c": 5.999}, "sites": [["Er", "6c", 0.1549, 0.3958, 0], ["Be", "2b", "1/3", "2/3", 0.4129], ["Cr", "2a", 0, 0, 0.3344], ["S", "2b", "1/3", "2/3", 0.764], ["S", "6c", 0.099, 0.2291, 0.5907], ["S", "6c", 0.0999, 0.5791, 0.2767]], "relaxed_in": "r²SCAN", "starting_structure": "a calculated one from the Materials Project"}, "values": {"is_altermagnet_without_4f_moments": true, "largest_spin_moment_within_a_sphere_without_4f_moments_μB": 2.62, "wave_type": "g", "mean_splitting_in_the_top_1_eV_of_filled_states_eV": 0.016, "mean_splitting_in_the_bottom_1_eV_of_empty_states_eV": 0.02, "largest_splitting_in_those_filled_states_eV": 0.099, "is_clearly_below_other_sorts_of_order": false, "best_other_order_less_best_altermagnet_meV_per_magnetic_atom": 0.0}, "ground_state": {"method": "r²SCAN", "program": "our DFT code", "energy_above_hull_meV_per_atom": 55, "magnetic_order_without_4f_moments": "antiferromagnetic"}, "notes_on_the_results": {"notes": ["In the calculated order, spins are opposed in all of the Cr–Cr pairs at 3.00 Å. The real crystal's pattern can be another.", "It is an altermagnet, of g-wave type. No translation or inversion takes one spin's atoms to the other's, but a sixfold screw rotation does. So the two spins' bands are split, with a sign that changes across four surfaces through Γ. Of the orders that were searched, the best that isn't an altermagnet lies within 0.5 meV per Cr of it, which is too close to rank. That compares the best order of each sort on the structure and k-points of the search's rougher runs, and so leaves out what each gains by relaxing. The two oppose about the same shares of the near pairs of spins, so a list of orders by those shares may show them as one. An order that alternates from cell to cell is no altermagnet. For each of the 3 distinct ways to double the cell, the one that is most like this order was also run, with no atom moved from this order's own relaxed structure. The lowest of those, which alternates across the (100) planes, lies within 0.5 meV per Cr of it, which is too close to rank. The energy that is given for the best other order counts the lowest of the doubled cells too.", "The splittings leave out spin–orbit coupling, and are between each band and the same band of the other spin at its k-point. The largest splitting found in the top 1 eV of the filled states is 0.099 eV, between −0.86 and −0.77 eV from the valence top, at a point near k = (0.4, 0.2, 0.43). Bands are paired in order of energy, which understates a splitting where they cross. Here k is in the reciprocal axes of the conventional cell.", "The remaining notes are on the crystal's structure and ground state.", "Without a U, the gap in r²SCAN of a compound with moments on an open d shell can be several times too narrow."]}, "run_times": {"this_property": ["Our DFT code, r²SCAN single point, 4 runs (spin-polarised): from 33 s (24 atoms, 96 k-points) to 89 s (48 atoms, 48 k-points) on 16 vCPUs (AMD EPYC), summing to 3.8 min."]}}